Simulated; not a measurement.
{"formula": "Mg3Pt4Cu", "space_group": "P4/mmm", "property": "relaxed structure and formation energy", "method": {"name": "r²SCAN", "program": "our DFT code", "known_error": "On alloys and other crystals with few anions or none in our tests, it missed measured formation enthalpies by 0.05 eV per atom and volumes by 1.5% on average. Its competing phases and elements may have used any of our builds. Put on one zero, their energies agreed within 0.13 meV per atom in nine of ten, but about one magnetic run in fifty ended in another state."}, "notes": ["The values with spin–orbit coupling rest on a further run, with no atom moved. All the others leave it out. In our tests on six compounds, our DFT code and VASP differed by 0.01 eV per atom on average in the coupling's effect on the formation energy.", "The hull is built from a list of measured and predicted phases of these elements, in the same method. Most of those were relaxed by a learned potential and then loosely by DFT, which in a few left the potential's cell as it was.", "In our tests the cohesive energies of 22 transition metals missed by 0.4 eV per atom on average, and a compound carries its elements' errors in proportion.", "The states at the Fermi level are averaged over about 0.1 eV.", "A label such as Mg1 counts that element's sites, in the structure's order.", "The formation energy is relative to hcp Mg, fcc Pt and fcc Cu.", "Our list of phases has no other structure of this formula, so none was compared."], "values": {"formation_energy_eV_per_atom": -0.738, "energy_above_hull_meV_per_atom": 10, "cohesive_energy_eV_per_atom": 4.71, "band_gap_eV": 0.0, "states_at_fermi_level_per_eV_per_atom": 0.24, "unenhanced_sommerfeld_coefficient_mJ_per_K2_per_mol_of_atoms": 0.57, "density_g_per_cm3": 12.78, "volume_Å3_per_atom": 14.89, "magnetic_order": "none", "formation_energy_with_spin_orbit_eV_per_atom": -0.704, "band_gap_with_spin_orbit_eV": 0.0, "states_at_fermi_level_with_spin_orbit_per_eV_per_atom": 0.24, "dimensions_of_bonding": 3, "is_polar": false, "nearest_neighbours_Å": {"Mg–Pt": 2.69, "Pt–Cu": 2.69}, "neighbours": {"Mg1": "8 Pt at 2.73 Å and 4 Mg at 2.89 Å [cuboctahedron]", "Mg2": "8 Pt at 2.69 Å and 4 Cu at 2.89 Å [cuboctahedron]", "Mg3": "8 Pt at 2.73 Å and 4 Mg at 2.89 Å [cuboctahedron]", "Pt": "6 Mg (2 at 2.69 and 4 at 2.73 Å), 2 Cu at 2.69 Å and 4 Pt at 2.89 Å [cuboctahedron]", "Cu": "8 Pt at 2.69 Å and 4 Mg at 2.89 Å [cuboctahedron]"}, "lowest_mixture_of_other_formulas": [{"formula": "Mg2Pt3Cu", "space_group": "Cmmm", "share_of_atoms": 0.75, "formation_energy_eV_per_atom": -0.694, "structure_is_by_analogy": true}, {"formula": "MgPt", "space_group": "P4/mmm", "share_of_atoms": 0.25, "formation_energy_eV_per_atom": -0.912, "structure_is_by_analogy": true}], "energy_above_that_mixture_meV_per_atom": 10}, "structure": {"cell": {"a": 4.088, "c": 7.125}, "sites": [["Mg", "1a", 0, 0, 0], ["Mg", "1b", 0, 0, 0.5], ["Mg", "1c", 0.5, 0.5, 0], ["Pt", "4i", 0, 0.5, 0.2547], ["Cu", "1d", 0.5, 0.5, 0.5]], "relaxed_in": "r²SCAN", "before_relaxation": {"source": "a calculated one from the Alexandria database", "space_group": "Pmma", "cell": {"a": 9.004, "b": 5.982, "c": 4.556}, "sites": [["Mg", "2a", 0, 0, 0], ["Mg", "2e", 0.25, 0, 0.4439], ["Mg", "2f", 0.25, 0.5, 0.4317], ["Pt", "4h", 0, 0.2545, 0.5], ["Pt", "4k", 0.25, 0.256, 0.9349], ["Cu", "2b", 0, 0.5, 0]]}}, "notes_on_the_results": {"notes": ["DFT reaches this structure both by itself and after a learned potential has taken the relaxation's first steps. No distortion of lower symmetry was looked for, except any that an order of spins or orbitals brings, so the crystal may be unstable against one.", "The crystal's relaxation began in space group Pmma with 16 atoms in the primitive cell, and ended within 0.03 Å of the higher symmetry of space group P4/mmm.", "No lower state came from starting with parallel spins."]}, "run_times": {"relaxation_and_ground_state": ["The learned potential PET-MAD, first guess at the structure, which DFT may not use (16 atoms): 14 s on 4 vCPUs (AMD EPYC).", "Our DFT code, r²SCAN single point, 8 runs: from 8 s (8 atoms, 294 k-points, light settings) to 49 s (16 atoms, 54 k-points, spin-polarised) on 4 vCPUs (Intel Xeon), summing to 2.8 min.", "Our DFT code, r²SCAN single point, 3 runs (16 atoms): from 11 s to 15 s (both of those: 144 k-points, spin-polarised, light settings) on 16 vCPUs (Intel Xeon), summing to 39 s.", "Our DFT code, r²SCAN relaxation, 5 runs: from 8 s (16 atoms, 60 k-points, 2 steps) to 28 s (16 atoms, 168 k-points, 7 steps) on 16 vCPUs, summing to 86 s.", "Our DFT code, r²SCAN relaxation (8 atoms, 384 k-points, 6 steps): 39 s on 4 vCPUs (Intel Xeon).", "Our DFT code, r²SCAN single point with band energies (8 atoms, 384 k-points, bands at 175 k-points): 20 s on 4 vCPUs (Intel Xeon).", "Our DFT code, r²SCAN single point with density of states (8 atoms, 144 k-points, 1,152-point k-mesh for the density of states): 17 s on 4 vCPUs (Intel Xeon).", "Our DFT code, r²SCAN+SOC single point with density of states (8 atoms, 144 k-points, 1,152-point k-mesh for the density of states): 27 s on 16 vCPUs (Intel Xeon).", "Together these used 58 vCPU-minutes."]}}